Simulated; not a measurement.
{"material": "amorphous Al₀.₉Sr₀.₁O₁.₄₅ on 4H-SiC", "family": "amorphous insulators on GaN and silicon carbide", "design": {"channel": "4H-SiC", "host": "Al", "guest": "Sr", "share": 0.1, "nitrogen": 0}, "what": "one periodic stack of amorphous Al₀.₉Sr₀.₁O₁.₄₅ and 4H-SiC(0001), with two interfaces", "formula": "Al42Sr5C120H24O80Si120", "method": "Quenched from the melt with the learned potential PET-MAD, and partly relaxed in r²SCAN with the channel's inner planes held. The barriers use this stack's line-up, HSE06 edges for the channel, and dielectric-dependent PBE0 edges for the vibrating glass. The channel is two mirrored halves, whose backs are capped with hydrogen and face each other across a gap.", "check_against_measurements": {"summary": "Barriers for holes were compared with 18 photoemission values from three groups, mostly of simple oxides on GaN. A change of insulator within one group's values was 0.63 eV off, against 1.03 eV for predicting no change, but among the metal oxides alone it was hardly better than predicting no change. Barriers for electrons failed the same check (1.6 eV off, no better than no change), and oxynitrides, the interface's own dipole and the other properties are unchecked.", "properties": {"barrier for holes": {"bar": "missed, with an error in a change of 0.63 eV, where 0.5 was allowed and predicting no change gives 1.03", "least_change_taken_as_resolved": "0.65 eV"}}, "failed": {"barrier for electrons": "an error in a change of 1.63 eV, against a bar of 0.50 and 1.60 for predicting no change"}}, "known_limit": "Against 12 measured cases on GaN and SiC, ten of this method's conduction edges were within about 0.8 eV, as often high as low. MgO's was about 3 eV too low, and that of an oxide of Al and Ti 1.5 eV too high. So a change in the barrier for electrons between insulators was no better than predicting none.", "caveats": ["By our own rule, a cell is partly crystallised if its cations' strongest Bragg peak is over half a perfect crystal's. Glassy ones have 0.15 to 0.4 of it, and some lie between.", "The hybrid's gaps of these glasses can miss those of real films by about 2 eV either way. Silica's is 9.9 eV against a measured 8.9 (Afanas'ev and Stesmans, 2000), and MgO's barriers on GaN are 2.3 eV for holes and 0.1 for electrons, against a measured 1.2 and 2.8 (Supardan and colleagues, 2019)."], "against_photoemission": "This very pair wasn't compared. In the check's Al₂O₃ on 4H-SiC, the insulator's conduction edge over the channel's valence edge is 0.82 eV below one group's measured value, and the barrier for holes is 0.71 eV above one group's measured value. This design may miss by another amount.", "quench_ps": 13.8, "partly_crystallised": false, "strongest_bragg_peak_of_the_cations": 0.19, "barriers_ev": {"electrons": 0.462, "holes": 3.559}, "r2scan_gap_at_one_k_point_ev": 2.615, "largest_force_left_ev_angstrom": 0.087, "structure_from_learned_potential": {"lattice_angstrom": [[9.228, 5.328, 0.0], [-9.228, 5.328, 0.0], [0.0, 0.0, 44.604]], "sites_fractional": [["Si", 0.994, 0.4953, 0.6144], ["Si", 0.1666, 0.8326, 0.6167], ["Si", 0.0068, 0.9988, 0.6155], ["Si", 0.1679, 0.335, 0.6144], ["Si", 0.3374, 0.6694, 0.6148], ["Si", 0.3358, 0.1645, 0.6143], ["Si", 0.497, 0.4963, 0.6158], ["Si", 0.6698, 0.833, 0.6128], ["Si", 0.5016, 0.9999, 0.6144], ["Si", 0.6662, 0.3295, 0.6145], ["Si", 0.8317, 0.6596, 0.6146], ["Si", 0.8382, 0.1667, 0.6146], ["C", 0.1663, 0.6652, 0.6023], ["C", 0.3343, 0.998, 0.6008], ["C", 0.1705, 0.168, 0.6009], ["C", 0.3335, 0.5013, 0.6008], ["C", 0.5019, 0.8347, 0.5999], ["C", 0.5007, 0.3313, 0.6009], ["C", 0.6645, 0.6632, 0.6006], ["C", 0.8393, 0.0004, 0.601], ["C", 0.669, 0.1641, 0.6007], ["C", 0.8303, 0.4943, 0.5994], ["C", 0.0011, 0.8309, 0.6009], ["C", 0.0017, 0.3327, 0.6], ["Si", 0.1662, 0.6665, 0.5588], ["Si", 0.3332, 0.9995, 0.5582], ["Si", 0.1673, 0.1668, 0.5582], ["Si", 0.3333, 0.5004, 0.5582], ["Si", 0.5, 0.8336, 0.5577], ["Si", 0.5003, 0.3332, 0.5582], ["Si", 0.666, 0.6656, 0.5583], ["Si", 0.8349, 0.0003, 0.5582], ["Si", 0.6672, 0.1662, 0.5581], ["Si", 0.8325, 0.4988, 0.5578], ["Si", 0.0003, 0.833, 0.5585], ["Si", 0.0002, 0.3332, 0.5579], ["C", 0.1667, 0.5, 0.5439], ["C", 0.3333, 0.8333, 0.5439], ["C", 0.1667, 1.0, 0.5439], ["C", 0.3333, 0.3333, 0.5439], ["C", 0.5, 0.6667, 0.5439], ["C", 0.5, 0.1667, 0.5439], ["C", 0.6667, 0.5, 0.5439], ["C", 0.8333, 0.8333, 0.5439], ["C", 0.6667, 1.0, 0.5439], ["C", 0.8333, 0.3333, 0.5439], ["C", 0.0, 0.6667, 0.5439], ["C", 0.0, 0.1667, 0.5439], ["Si", 0.1667, 0.5, 0.5015], ["Si", 0.3333, 0.8333, 0.5015], ["Si", 0.1667, 1.0, 0.5015], ["Si", 0.3333, 0.3333, 0.5015], ["Si", 0.5, 0.6667, 0.5015], ["Si", 0.5, 0.1667, 0.5015], ["Si", 0.6667, 0.5, 0.5015], ["Si", 0.8333, 0.8333, 0.5015], ["Si", 0.6667, 1.0, 0.5015], ["Si", 0.8333, 0.3333, 0.5015], ["Si", 0.0, 0.6667, 0.5015], ["Si", 0.0, 0.1667, 0.5015], ["C", 0.1667, 0.6667, 0.4873], ["C", 0.3333, 0.0, 0.4873], ["C", 0.1667, 0.1667, 0.4873], ["C", 0.3333, 0.5, 0.4873], ["C", 0.5, 0.8333, 0.4873], ["C", 0.5, 0.3333, 0.4873], ["C", 0.6667, 0.6667, 0.4873], ["C", 0.8333, 0.0, 0.4873], ["C", 0.6667, 0.1667, 0.4873], ["C", 0.8333, 0.5, 0.4873], ["C", 0.0, 0.8333, 0.4873], ["C", 0.0, 0.3333, 0.4873], ["Si", 0.1667, 0.6667, 0.445], ["Si", 0.3333, 0.0, 0.445], ["Si", 0.1667, 0.1667, 0.445], ["Si", 0.3333, 0.5, 0.445], ["Si", 0.5, 0.8333, 0.445], ["Si", 0.5, 0.3333, 0.445], ["Si", 0.6667, 0.6667, 0.445], ["Si", 0.8333, 0.0, 0.445], ["Si", 0.6667, 0.1667, 0.445], ["Si", 0.8333, 0.5, 0.445], ["Si", 0.0, 0.8333, 0.445], ["Si", 0.0, 0.3333, 0.445], ["C", 1.0, 0.5, 0.431], ["C", 0.1667, 0.8333, 0.431], ["C", 0.0, 0.0, 0.431], ["C", 0.1667, 0.3333, 0.431], ["C", 0.3333, 0.6667, 0.431], ["C", 0.3333, 0.1667, 0.431], ["C", 0.5, 0.5, 0.431], ["C", 0.6667, 0.8333, 0.431], ["C", 0.5, 1.0, 0.431], ["C", 0.6667, 0.3333, 0.431], ["C", 0.8333, 0.6667, 0.431], ["C", 0.8333, 0.1667, 0.431], ["Si", 1.0, 0.5, 0.3886], ["Si", 0.1667, 0.8333, 0.3886], ["Si", 0.0, 0.0, 0.3886], ["Si", 0.1667, 0.3333, 0.3886], ["Si", 0.3333, 0.6667, 0.3886], ["Si", 0.3333, 0.1667, 0.3886], ["Si", 0.5, 0.5, 0.3886], ["Si", 0.6667, 0.8333, 0.3886], ["Si", 0.5, 1.0, 0.3886], ["Si", 0.6667, 0.3333, 0.3886], ["Si", 0.8333, 0.6667, 0.3886], ["Si", 0.8333, 0.1667, 0.3886], ["C", 0.1667, 0.6667, 0.3745], ["C", 0.3333, 0.0, 0.3745], ["C", 0.1667, 0.1667, 0.3745], ["C", 0.3333, 0.5, 0.3745], ["C", 0.5, 0.8333, 0.3745], ["C", 0.5, 0.3333, 0.3745], ["C", 0.6667, 0.6667, 0.3745], ["C", 0.8333, 0.0, 0.3745], ["C", 0.6667, 0.1667, 0.3745], ["C", 0.8333, 0.5, 0.3745], ["C", 0.0, 0.8333, 0.3745], ["C", 0.0, 0.3333, 0.3745], ["H", 0.1667, 0.6667, 0.3505], ["H", 0.3333, 0.0, 0.3505], ["H", 0.1667, 0.1667, 0.3505], ["H", 0.3333, 0.5, 0.3505], ["H", 0.5, 0.8333, 0.3505], ["H", 0.5, 0.3333, 0.3505], ["H", 0.6667, 0.6667, 0.3505], ["H", 0.8333, 0.0, 0.3505], ["H", 0.6667, 0.1667, 0.3505], ["H", 0.8333, 0.5, 0.3505], ["H", 0.0, 0.8333, 0.3505], ["H", 0.0, 0.3333, 0.3505], ["Si", 0.0017, 0.515, 0.9991], ["Si", 0.1654, 0.8429, 0.0018], ["Si", 0.9978, 0.0034, 0.9991], ["Si", 0.164, 0.3414, 0.9991], ["Si", 0.3305, 0.674, 0.001], ["Si", 0.3355, 0.1737, 0.0006], ["Si", 0.4928, 0.502, 0.9986], ["Si", 0.6654, 0.8475, 0.9999], ["Si", 0.4975, 0.0089, 0.0014], ["Si", 0.6663, 0.3446, 0.9995], ["Si", 0.8296, 0.6739, 0.0002], ["Si", 0.8363, 0.1845, 0.9985], ["C", 0.1665, 0.6755, 0.0147], ["C", 0.3321, 0.0075, 0.0154], ["C", 0.166, 0.1728, 0.0127], ["C", 0.3315, 0.5064, 0.0137], ["C", 0.498, 0.8409, 0.0146], ["C", 0.4997, 0.3411, 0.0142], ["C", 0.6607, 0.6736, 0.0124], ["C", 0.8344, 0.0118, 0.0128], ["C", 0.6659, 0.1759, 0.0132], ["C", 0.8326, 0.5071, 0.0139], ["C", 0.9969, 0.8383, 0.0147], ["C", 0.0015, 0.3457, 0.0136], ["Si", 0.1662, 0.6675, 0.0568], ["Si", 0.3331, 0.0013, 0.0571], ["Si", 0.1663, 0.1676, 0.0558], ["Si", 0.3332, 0.5009, 0.0563], ["Si", 0.4998, 0.8344, 0.0567], ["Si", 0.5002, 0.3349, 0.0565], ["Si", 0.6652, 0.6676, 0.0558], ["Si", 0.8338, 0.0024, 0.0558], ["Si", 0.6669, 0.1686, 0.0561], ["Si", 0.8333, 0.5008, 0.0563], ["Si", 0.9993, 0.834, 0.0567], ["Si", 0.0003, 0.3356, 0.056], ["C", 0.1667, 0.5, 0.0704], ["C", 0.3333, 0.8333, 0.0704], ["C", 0.1667, 1.0, 0.0704], ["C", 0.3333, 0.3333, 0.0704], ["C", 0.5, 0.6667, 0.0704], ["C", 0.5, 0.1667, 0.0704], ["C", 0.6667, 0.5, 0.0704], ["C", 0.8333, 0.8333, 0.0704], ["C", 0.6667, 1.0, 0.0704], ["C", 0.8333, 0.3333, 0.0704], ["C", 0.0, 0.6667, 0.0704], ["C", 0.0, 0.1667, 0.0704], ["Si", 0.1667, 0.5, 0.1129], ["Si", 0.3333, 0.8333, 0.1129], ["Si", 0.1667, 1.0, 0.1129], ["Si", 0.3333, 0.3333, 0.1129], ["Si", 0.5, 0.6667, 0.1129], ["Si", 0.5, 0.1667, 0.1129], ["Si", 0.6667, 0.5, 0.1129], ["Si", 0.8333, 0.8333, 0.1129], ["Si", 0.6667, 1.0, 0.1129], ["Si", 0.8333, 0.3333, 0.1129], ["Si", 0.0, 0.6667, 0.1129], ["Si", 0.0, 0.1667, 0.1129], ["C", 0.1667, 0.6667, 0.127], ["C", 0.3333, 0.0, 0.127], ["C", 0.1667, 0.1667, 0.127], ["C", 0.3333, 0.5, 0.127], ["C", 0.5, 0.8333, 0.127], ["C", 0.5, 0.3333, 0.127], ["C", 0.6667, 0.6667, 0.127], ["C", 0.8333, 0.0, 0.127], ["C", 0.6667, 0.1667, 0.127], ["C", 0.8333, 0.5, 0.127], ["C", 0.0, 0.8333, 0.127], ["C", 0.0, 0.3333, 0.127], ["Si", 0.1667, 0.6667, 0.1694], ["Si", 0.3333, 0.0, 0.1694], ["Si", 0.1667, 0.1667, 0.1694], ["Si", 0.3333, 0.5, 0.1694], ["Si", 0.5, 0.8333, 0.1694], ["Si", 0.5, 0.3333, 0.1694], ["Si", 0.6667, 0.6667, 0.1694], ["Si", 0.8333, 0.0, 0.1694], ["Si", 0.6667, 0.1667, 0.1694], ["Si", 0.8333, 0.5, 0.1694], ["Si", 0.0, 0.8333, 0.1694], ["Si", 0.0, 0.3333, 0.1694], ["C", 1.0, 0.5, 0.1833], ["C", 0.1667, 0.8333, 0.1833], ["C", 0.0, 0.0, 0.1833], ["C", 0.1667, 0.3333, 0.1833], ["C", 0.3333, 0.6667, 0.1833], ["C", 0.3333, 0.1667, 0.1833], ["C", 0.5, 0.5, 0.1833], ["C", 0.6667, 0.8333, 0.1833], ["C", 0.5, 1.0, 0.1833], ["C", 0.6667, 0.3333, 0.1833], ["C", 0.8333, 0.6667, 0.1833], ["C", 0.8333, 0.1667, 0.1833], ["Si", 1.0, 0.5, 0.2258], ["Si", 0.1667, 0.8333, 0.2258], ["Si", 0.0, 0.0, 0.2258], ["Si", 0.1667, 0.3333, 0.2258], ["Si", 0.3333, 0.6667, 0.2258], ["Si", 0.3333, 0.1667, 0.2258], ["Si", 0.5, 0.5, 0.2258], ["Si", 0.6667, 0.8333, 0.2258], ["Si", 0.5, 1.0, 0.2258], ["Si", 0.6667, 0.3333, 0.2258], ["Si", 0.8333, 0.6667, 0.2258], ["Si", 0.8333, 0.1667, 0.2258], ["C", 0.1667, 0.6667, 0.2399], ["C", 0.3333, 0.0, 0.2399], ["C", 0.1667, 0.1667, 0.2399], ["C", 0.3333, 0.5, 0.2399], ["C", 0.5, 0.8333, 0.2399], ["C", 0.5, 0.3333, 0.2399], ["C", 0.6667, 0.6667, 0.2399], ["C", 0.8333, 0.0, 0.2399], ["C", 0.6667, 0.1667, 0.2399], ["C", 0.8333, 0.5, 0.2399], ["C", 0.0, 0.8333, 0.2399], ["C", 0.0, 0.3333, 0.2399], ["H", 0.1667, 0.6667, 0.2639], ["H", 0.3333, 0.0, 0.2639], ["H", 0.1667, 0.1667, 0.2639], ["H", 0.3333, 0.5, 0.2639], ["H", 0.5, 0.8333, 0.2639], ["H", 0.5, 0.3333, 0.2639], ["H", 0.6667, 0.6667, 0.2639], ["H", 0.8333, 0.0, 0.2639], ["H", 0.6667, 0.1667, 0.2639], ["H", 0.8333, 0.5, 0.2639], ["H", 0.0, 0.8333, 0.2639], ["H", 0.0, 0.3333, 0.2639], ["O", 0.1658, 0.3347, 0.6519], ["O", 0.0666, 0.0491, 0.7559], ["O", 0.933, 0.881, 0.8204], ["O", 0.6187, 0.0562, 0.8039], ["O", 0.3285, 0.2999, 0.9137], ["Al", 0.185, 0.9955, 0.6747], ["O", 0.6651, 0.1686, 0.6979], ["O", 0.6644, 0.8422, 0.6495], ["O", 0.7971, 0.4435, 0.7045], ["O", 0.3209, 0.5371, 0.9078], ["O", 0.4823, 0.0019, 0.9643], ["Al", 0.1566, 0.6491, 0.8245], ["O", 0.3393, 0.1528, 0.6523], ["O", 0.1376, 0.4849, 0.8492], ["Al", 0.0428, 0.053, 0.7179], ["O", 0.0066, 0.6412, 0.8035], ["Al", 0.501, 0.1634, 0.6764], ["Al", 0.9747, 0.6198, 0.8879], ["Al", 0.8019, 0.5318, 0.9395], ["O", 0.8776, 0.9431, 0.9094], ["Al", 0.3367, 0.3575, 0.6777], ["O", 0.3229, 0.4785, 0.7035], ["O", 0.7334, 0.8427, 0.7598], ["O", 0.588, 0.6503, 0.8704], ["O", 0.5853, 0.8536, 0.7053], ["O", 0.3598, 0.1737, 0.9639], ["O", 0.0079, 0.5483, 0.9624], ["O", 0.1762, 0.8483, 0.6534], ["Al", 0.7636, 0.2976, 0.733], ["Al", 0.4493, 0.9718, 0.7868], ["O", 0.8909, 0.4271, 0.7615], ["O", 0.8393, 0.6287, 0.8652], ["Al", 0.211, 0.4206, 0.8214], ["Al", 0.5099, 0.6685, 0.8359], ["O", 0.6419, 0.4941, 0.9166], ["Sr", 0.4511, 0.3019, 0.8086], ["Al", 0.0734, 0.4791, 0.7607], ["O", 0.5538, 0.8322, 0.9135], ["O", 0.765, 0.6117, 0.8], ["Al", 0.9387, 0.7201, 0.8321], ["O", 0.8878, 0.0502, 0.7021], ["O", 0.4707, 0.474, 0.6515], ["O", 0.3052, 0.8046, 0.8028], ["Al", 0.1519, 0.4775, 0.889], ["Al", 0.5813, 0.7237, 0.7362], ["O", 0.4632, 0.4674, 0.9614], ["O", 0.6347, 0.7972, 0.8128], ["O", 0.0684, 0.1186, 0.8682], ["O", 0.9597, 0.3286, 0.6993], ["Al", 0.3059, 0.4178, 0.9377], ["Al", 0.834, 0.4847, 0.7945], ["Al", 0.9711, 0.0756, 0.8308], ["Al", 0.7212, 0.1723, 0.8343], ["Al", 0.7709, 0.7819, 0.7951], ["O", 0.5704, 0.3813, 0.8581], ["Al", 0.641, 0.4511, 0.7153], ["O", 0.8201, 0.6704, 0.9642], ["O", 0.8446, 0.2176, 0.9629], ["O", 0.6584, 0.3028, 0.6517], ["Al", 0.4671, 0.6847, 0.8904], ["O", 0.3528, 0.2984, 0.7543], ["O", 0.3596, 0.6939, 0.652], ["Al", 0.5006, 0.3284, 0.9373], ["O", 0.3274, 0.6839, 0.9638], ["O", 0.1737, 0.8557, 0.9649], ["O", 0.1238, 0.6108, 0.9034], ["Al", 0.7339, 0.9459, 0.928], ["O", 0.0258, 0.3082, 0.9037], ["O", 0.5031, 0.9969, 0.653], ["O", 0.3312, 0.1285, 0.8612], ["O", 0.0284, 0.0071, 0.6522], ["Al", 0.9207, 0.1234, 0.8876], ["Al", 0.225, 0.1467, 0.8889], ["Al", 0.009, 0.2135, 0.6768], ["O", 0.65, 0.8712, 0.9633], ["O", 0.3776, 0.0672, 0.7697], ["Al", 0.5126, 0.2185, 0.876], ["O", 0.1341, 0.2351, 0.8121], ["Al", 0.7027, 0.989, 0.7773], ["O", 0.1838, 0.5353, 0.7951], ["O", 0.4192, 0.6005, 0.7568], ["O", 0.8832, 0.0776, 0.7943], ["Al", 0.0516, 0.1792, 0.7755], ["O", 0.7736, 0.1104, 0.9108], ["O", 0.6114, 0.3176, 0.746], ["O", 0.988, 0.9847, 0.9631], ["O", 0.3956, 0.4938, 0.8223], ["O", 0.1764, 0.0058, 0.9156], ["O", 0.9786, 0.7214, 0.9205], ["Al", 0.3331, 0.0232, 0.9391], ["Sr", 0.8124, 0.7871, 0.6829], ["Al", 0.7226, 0.0452, 0.7112], ["O", 0.1197, 0.3432, 0.7544], ["Al", 0.8269, 0.3412, 0.6737], ["O", 0.0953, 0.7289, 0.8537], ["Al", 0.8716, 0.2894, 0.9264], ["O", 0.5852, 0.1209, 0.8606], ["O", 0.1665, 0.1966, 0.6957], ["Al", 0.9971, 0.8983, 0.9304], ["Sr", 0.1392, 0.8608, 0.7536], ["O", 0.3191, 0.8562, 0.9231], ["O", 0.7769, 0.3451, 0.8193], ["O", 0.8541, 0.1828, 0.6517], ["O", 0.3514, 0.0544, 0.7047], ["Al", 0.4565, 0.8434, 0.9452], ["Al", 0.4182, 0.1921, 0.7363], ["O", 0.852, 0.4363, 0.9117], ["Al", 0.6581, 0.5364, 0.8783], ["O", 0.0575, 0.9052, 0.7057], ["Al", 0.3091, 0.4221, 0.7401], ["O", 0.8507, 0.1242, 0.8502], ["O", 0.1889, 0.6509, 0.7447], ["Sr", 0.1625, 0.5788, 0.6873], ["O", 0.4791, 0.3179, 0.6978], ["O", 0.6655, 0.3671, 0.9623], ["O", 0.972, 0.478, 0.6505], ["O", 0.1657, 0.353, 0.9628], ["O", 0.7493, 0.1232, 0.7473], ["O", 0.498, 0.8697, 0.7627], ["Al", 0.3376, 0.6992, 0.7711], ["O", 0.824, 0.6403, 0.6497], ["Al", 0.5179, 0.8424, 0.6666], ["Al", 0.1408, 0.7054, 0.939], ["Sr", 0.3467, 0.906, 0.8701], ["O", 0.4811, 0.1733, 0.9151], ["O", 0.6475, 0.6143, 0.7216], ["O", 0.4018, 0.721, 0.857]]}, "structure_after_r2scan": {"lattice_angstrom": [[9.228, 5.328, 0.0], [-9.228, 5.328, 0.0], [0.0, 0.0, 44.604]], "sites_fractional": [["Si", 0.9957, 0.4929, 0.6148], ["Si", 0.1662, 0.8338, 0.6164], ["Si", 0.0005, 0.9982, 0.6144], ["Si", 0.1672, 0.3301, 0.6146], ["Si", 0.3362, 0.6666, 0.6149], ["Si", 0.3363, 0.1625, 0.6142], ["Si", 0.4974, 0.4925, 0.616], ["Si", 0.6692, 0.8305, 0.6124], ["Si", 0.5013, 0.9965, 0.6139], ["Si", 0.6678, 0.3267, 0.6146], ["Si", 0.8323, 0.6565, 0.6144], ["Si", 0.8362, 0.1632, 0.6133], ["C", 0.166, 0.6646, 0.6027], ["C", 0.335, 0.9968, 0.6006], ["C", 0.1701, 0.1647, 0.6008], ["C", 0.3331, 0.4983, 0.6013], ["C", 0.5008, 0.8314, 0.5999], ["C", 0.5019, 0.3291, 0.601], ["C", 0.6647, 0.6607, 0.6008], ["C", 0.835, 0.9976, 0.5995], ["C", 0.6677, 0.1615, 0.6002], ["C", 0.8318, 0.4917, 0.5995], ["C", 0.9996, 0.8304, 0.601], ["C", 0.002, 0.3303, 0.5999], ["Si", 0.1661, 0.6662, 0.5589], ["Si", 0.3335, 0.9995, 0.5581], ["Si", 0.1674, 0.1663, 0.5582], ["Si", 0.3331, 0.4998, 0.5585], ["Si", 0.4998, 0.8331, 0.5577], ["Si", 0.5007, 0.3328, 0.5583], ["Si", 0.6659, 0.665, 0.5583], ["Si", 0.8339, 0.9997, 0.5576], ["Si", 0.6668, 0.1658, 0.5578], ["Si", 0.8327, 0.4981, 0.5578], ["Si", 1.0, 0.833, 0.5586], ["Si", 0.0006, 0.333, 0.5579], ["C", 0.1667, 0.5, 0.5439], ["C", 0.3333, 0.8333, 0.5439], ["C", 0.1667, 1.0, 0.5439], ["C", 0.3333, 0.3333, 0.5439], ["C", 0.5, 0.6667, 0.5439], ["C", 0.5, 0.1667, 0.5439], ["C", 0.6667, 0.5, 0.5439], ["C", 0.8333, 0.8333, 0.5439], ["C", 0.6667, 1.0, 0.5439], ["C", 0.8333, 0.3333, 0.5439], ["C", 0.0, 0.6667, 0.5439], ["C", 0.0, 0.1667, 0.5439], ["Si", 0.1667, 0.5, 0.5015], ["Si", 0.3333, 0.8333, 0.5015], ["Si", 0.1667, 1.0, 0.5015], ["Si", 0.3333, 0.3333, 0.5015], ["Si", 0.5, 0.6667, 0.5015], ["Si", 0.5, 0.1667, 0.5015], ["Si", 0.6667, 0.5, 0.5015], ["Si", 0.8333, 0.8333, 0.5015], ["Si", 0.6667, 1.0, 0.5015], ["Si", 0.8333, 0.3333, 0.5015], ["Si", 0.0, 0.6667, 0.5015], ["Si", 0.0, 0.1667, 0.5015], ["C", 0.1667, 0.6667, 0.4873], ["C", 0.3333, 0.0, 0.4873], ["C", 0.1667, 0.1667, 0.4873], ["C", 0.3333, 0.5, 0.4873], ["C", 0.5, 0.8333, 0.4873], ["C", 0.5, 0.3333, 0.4873], ["C", 0.6667, 0.6667, 0.4873], ["C", 0.8333, 0.0, 0.4873], ["C", 0.6667, 0.1667, 0.4873], ["C", 0.8333, 0.5, 0.4873], ["C", 0.0, 0.8333, 0.4873], ["C", 0.0, 0.3333, 0.4873], ["Si", 0.1667, 0.6667, 0.445], ["Si", 0.3333, 0.0, 0.445], ["Si", 0.1667, 0.1667, 0.445], ["Si", 0.3333, 0.5, 0.445], ["Si", 0.5, 0.8333, 0.445], ["Si", 0.5, 0.3333, 0.445], ["Si", 0.6667, 0.6667, 0.445], ["Si", 0.8333, 0.0, 0.445], ["Si", 0.6667, 0.1667, 0.445], ["Si", 0.8333, 0.5, 0.445], ["Si", 0.0, 0.8333, 0.445], ["Si", 0.0, 0.3333, 0.445], ["C", 1.0, 0.5, 0.431], ["C", 0.1667, 0.8333, 0.431], ["C", 0.0, 0.0, 0.431], ["C", 0.1667, 0.3333, 0.431], ["C", 0.3333, 0.6667, 0.431], ["C", 0.3333, 0.1667, 0.431], ["C", 0.5, 0.5, 0.431], ["C", 0.6667, 0.8333, 0.431], ["C", 0.5, 1.0, 0.431], ["C", 0.6667, 0.3333, 0.431], ["C", 0.8333, 0.6667, 0.431], ["C", 0.8333, 0.1667, 0.431], ["Si", 1.0, 0.5, 0.3886], ["Si", 0.1667, 0.8333, 0.3886], ["Si", 0.0, 0.0, 0.3886], ["Si", 0.1667, 0.3333, 0.3886], ["Si", 0.3333, 0.6667, 0.3886], ["Si", 0.3333, 0.1667, 0.3886], ["Si", 0.5, 0.5, 0.3886], ["Si", 0.6667, 0.8333, 0.3886], ["Si", 0.5, 1.0, 0.3886], ["Si", 0.6667, 0.3333, 0.3886], ["Si", 0.8333, 0.6667, 0.3886], ["Si", 0.8333, 0.1667, 0.3886], ["C", 0.1667, 0.6667, 0.3745], ["C", 0.3333, 0.0, 0.3745], ["C", 0.1667, 0.1667, 0.3745], ["C", 0.3333, 0.5, 0.3745], ["C", 0.5, 0.8333, 0.3745], ["C", 0.5, 0.3333, 0.3745], ["C", 0.6667, 0.6667, 0.3745], ["C", 0.8333, 0.0, 0.3745], ["C", 0.6667, 0.1667, 0.3745], ["C", 0.8333, 0.5, 0.3745], ["C", 0.0, 0.8333, 0.3745], ["C", 0.0, 0.3333, 0.3745], ["H", 0.1667, 0.6667, 0.3505], ["H", 0.3333, 0.0, 0.3505], ["H", 0.1667, 0.1667, 0.3505], ["H", 0.3333, 0.5, 0.3505], ["H", 0.5, 0.8333, 0.3505], ["H", 0.5, 0.3333, 0.3505], ["H", 0.6667, 0.6667, 0.3505], ["H", 0.8333, 0.0, 0.3505], ["H", 0.6667, 0.1667, 0.3505], ["H", 0.8333, 0.5, 0.3505], ["H", 0.0, 0.8333, 0.3505], ["H", 0.0, 0.3333, 0.3505], ["Si", 0.0003, 0.5087, 0.9997], ["Si", 0.1657, 0.8379, 0.0018], ["Si", 0.9978, 0.9988, 0.9989], ["Si", 0.1645, 0.3362, 0.9988], ["Si", 0.3291, 0.6684, 0.001], ["Si", 0.3369, 0.1688, 0.0005], ["Si", 0.4939, 0.4963, 0.9985], ["Si", 0.6651, 0.841, 0.0001], ["Si", 0.498, 0.0034, 0.0014], ["Si", 0.6673, 0.3394, 0.0003], ["Si", 0.8317, 0.6705, 0.9998], ["Si", 0.836, 0.1782, 0.9984], ["C", 0.1659, 0.6706, 0.0148], ["C", 0.3326, 0.0027, 0.0153], ["C", 0.1666, 0.1685, 0.0124], ["C", 0.3321, 0.5022, 0.0133], ["C", 0.4977, 0.8355, 0.0145], ["C", 0.5003, 0.3366, 0.0144], ["C", 0.6621, 0.669, 0.012], ["C", 0.834, 0.0068, 0.0127], ["C", 0.6662, 0.1708, 0.0134], ["C", 0.8328, 0.5037, 0.0143], ["C", 0.9979, 0.8348, 0.0147], ["C", 0.0016, 0.3406, 0.0135], ["Si", 0.1662, 0.6668, 0.0568], ["Si", 0.3331, 0.0005, 0.057], ["Si", 0.1664, 0.1667, 0.0556], ["Si", 0.3333, 0.5002, 0.0561], ["Si", 0.4995, 0.8334, 0.0567], ["Si", 0.5001, 0.334, 0.0565], ["Si", 0.6653, 0.6666, 0.0557], ["Si", 0.8337, 0.0015, 0.0557], ["Si", 0.6668, 0.1675, 0.0561], ["Si", 0.8334, 0.5005, 0.0564], ["Si", 0.9995, 0.8334, 0.0566], ["Si", 0.0004, 0.3347, 0.056], ["C", 0.1667, 0.5, 0.0704], ["C", 0.3333, 0.8333, 0.0704], ["C", 0.1667, 1.0, 0.0704], ["C", 0.3333, 0.3333, 0.0704], ["C", 0.5, 0.6667, 0.0704], ["C", 0.5, 0.1667, 0.0704], ["C", 0.6667, 0.5, 0.0704], ["C", 0.8333, 0.8333, 0.0704], ["C", 0.6667, 1.0, 0.0704], ["C", 0.8333, 0.3333, 0.0704], ["C", 0.0, 0.6667, 0.0704], ["C", 0.0, 0.1667, 0.0704], ["Si", 0.1667, 0.5, 0.1129], ["Si", 0.3333, 0.8333, 0.1129], ["Si", 0.1667, 1.0, 0.1129], ["Si", 0.3333, 0.3333, 0.1129], ["Si", 0.5, 0.6667, 0.1129], ["Si", 0.5, 0.1667, 0.1129], ["Si", 0.6667, 0.5, 0.1129], ["Si", 0.8333, 0.8333, 0.1129], ["Si", 0.6667, 1.0, 0.1129], ["Si", 0.8333, 0.3333, 0.1129], ["Si", 0.0, 0.6667, 0.1129], ["Si", 0.0, 0.1667, 0.1129], ["C", 0.1667, 0.6667, 0.127], ["C", 0.3333, 0.0, 0.127], ["C", 0.1667, 0.1667, 0.127], ["C", 0.3333, 0.5, 0.127], ["C", 0.5, 0.8333, 0.127], ["C", 0.5, 0.3333, 0.127], ["C", 0.6667, 0.6667, 0.127], ["C", 0.8333, 0.0, 0.127], ["C", 0.6667, 0.1667, 0.127], ["C", 0.8333, 0.5, 0.127], ["C", 0.0, 0.8333, 0.127], ["C", 0.0, 0.3333, 0.127], ["Si", 0.1667, 0.6667, 0.1694], ["Si", 0.3333, 0.0, 0.1694], ["Si", 0.1667, 0.1667, 0.1694], ["Si", 0.3333, 0.5, 0.1694], ["Si", 0.5, 0.8333, 0.1694], ["Si", 0.5, 0.3333, 0.1694], ["Si", 0.6667, 0.6667, 0.1694], ["Si", 0.8333, 0.0, 0.1694], ["Si", 0.6667, 0.1667, 0.1694], ["Si", 0.8333, 0.5, 0.1694], ["Si", 0.0, 0.8333, 0.1694], ["Si", 0.0, 0.3333, 0.1694], ["C", 1.0, 0.5, 0.1833], ["C", 0.1667, 0.8333, 0.1833], ["C", 0.0, 0.0, 0.1833], ["C", 0.1667, 0.3333, 0.1833], ["C", 0.3333, 0.6667, 0.1833], ["C", 0.3333, 0.1667, 0.1833], ["C", 0.5, 0.5, 0.1833], ["C", 0.6667, 0.8333, 0.1833], ["C", 0.5, 1.0, 0.1833], ["C", 0.6667, 0.3333, 0.1833], ["C", 0.8333, 0.6667, 0.1833], ["C", 0.8333, 0.1667, 0.1833], ["Si", 1.0, 0.5, 0.2258], ["Si", 0.1667, 0.8333, 0.2258], ["Si", 0.0, 0.0, 0.2258], ["Si", 0.1667, 0.3333, 0.2258], ["Si", 0.3333, 0.6667, 0.2258], ["Si", 0.3333, 0.1667, 0.2258], ["Si", 0.5, 0.5, 0.2258], ["Si", 0.6667, 0.8333, 0.2258], ["Si", 0.5, 1.0, 0.2258], ["Si", 0.6667, 0.3333, 0.2258], ["Si", 0.8333, 0.6667, 0.2258], ["Si", 0.8333, 0.1667, 0.2258], ["C", 0.1667, 0.6667, 0.2399], ["C", 0.3333, 0.0, 0.2399], ["C", 0.1667, 0.1667, 0.2399], ["C", 0.3333, 0.5, 0.2399], ["C", 0.5, 0.8333, 0.2399], ["C", 0.5, 0.3333, 0.2399], ["C", 0.6667, 0.6667, 0.2399], ["C", 0.8333, 0.0, 0.2399], ["C", 0.6667, 0.1667, 0.2399], ["C", 0.8333, 0.5, 0.2399], ["C", 0.0, 0.8333, 0.2399], ["C", 0.0, 0.3333, 0.2399], ["H", 0.1667, 0.6667, 0.2639], ["H", 0.3333, 0.0, 0.2639], ["H", 0.1667, 0.1667, 0.2639], ["H", 0.3333, 0.5, 0.2639], ["H", 0.5, 0.8333, 0.2639], ["H", 0.5, 0.3333, 0.2639], ["H", 0.6667, 0.6667, 0.2639], ["H", 0.8333, 0.0, 0.2639], ["H", 0.6667, 0.1667, 0.2639], ["H", 0.8333, 0.5, 0.2639], ["H", 0.0, 0.8333, 0.2639], ["H", 0.0, 0.3333, 0.2639], ["O", 0.1632, 0.3196, 0.6522], ["O", 0.0797, 0.0277, 0.7557], ["O", 0.9408, 0.8507, 0.8199], ["O", 0.6265, 0.0249, 0.805], ["O", 0.3355, 0.2831, 0.9137], ["Al", 0.2045, 0.9963, 0.6781], ["O", 0.6697, 0.1478, 0.6982], ["O", 0.6649, 0.8384, 0.6491], ["O", 0.8098, 0.4249, 0.7048], ["O", 0.3293, 0.5172, 0.9076], ["O", 0.4824, 0.9905, 0.9644], ["Al", 0.1697, 0.6256, 0.8256], ["O", 0.3456, 0.1567, 0.6526], ["O", 0.1478, 0.4622, 0.8499], ["Al", 0.0464, 0.0314, 0.7182], ["O", 0.0111, 0.6126, 0.8066], ["Al", 0.5159, 0.1521, 0.6763], ["Al", 0.9845, 0.5972, 0.8895], ["Al", 0.8188, 0.5212, 0.941], ["O", 0.8788, 0.9139, 0.9094], ["Al", 0.3487, 0.3294, 0.6768], ["O", 0.3278, 0.4411, 0.7038], ["O", 0.7432, 0.8195, 0.7592], ["O", 0.6009, 0.6327, 0.8707], ["O", 0.5879, 0.8351, 0.7051], ["O", 0.3665, 0.1665, 0.9641], ["O", 0.0036, 0.5397, 0.9629], ["O", 0.1775, 0.8583, 0.6525], ["Al", 0.7794, 0.2787, 0.7327], ["Al", 0.4599, 0.9465, 0.7868], ["O", 0.9059, 0.4041, 0.7618], ["O", 0.8537, 0.6077, 0.8653], ["Al", 0.2229, 0.3961, 0.8223], ["Al", 0.5223, 0.6464, 0.8358], ["O", 0.6562, 0.4825, 0.9174], ["Sr", 0.4961, 0.3054, 0.8066], ["Al", 0.0864, 0.4539, 0.7611], ["O", 0.5551, 0.8123, 0.9132], ["O", 0.7592, 0.5723, 0.7942], ["Al", 0.9652, 0.7078, 0.8347], ["O", 0.8916, 0.0282, 0.7029], ["O", 0.4732, 0.4652, 0.6517], ["O", 0.3131, 0.7796, 0.8026], ["Al", 0.1589, 0.4558, 0.8897], ["Al", 0.5886, 0.7035, 0.7361], ["O", 0.4674, 0.4588, 0.9613], ["O", 0.6478, 0.7702, 0.812], ["O", 0.0733, 0.0919, 0.8684], ["O", 0.959, 0.2965, 0.6988], ["Al", 0.3096, 0.3979, 0.9377], ["Al", 0.8439, 0.462, 0.794], ["Al", 0.9773, 0.05, 0.831], ["Al", 0.7279, 0.1484, 0.8344], ["Al", 0.7786, 0.7482, 0.7937], ["O", 0.5814, 0.3649, 0.8592], ["Al", 0.6555, 0.4342, 0.7158], ["O", 0.8306, 0.6684, 0.9634], ["O", 0.8445, 0.2075, 0.9628], ["O", 0.6655, 0.2944, 0.6518], ["Al", 0.4759, 0.6632, 0.8901], ["O", 0.369, 0.2769, 0.7551], ["O", 0.359, 0.6889, 0.6522], ["Al", 0.5122, 0.3185, 0.9377], ["O", 0.3203, 0.6777, 0.9635], ["O", 0.1746, 0.8461, 0.9647], ["O", 0.1339, 0.5896, 0.9052], ["Al", 0.7372, 0.9204, 0.9279], ["O", 0.0304, 0.2845, 0.9033], ["O", 0.5037, 0.9906, 0.6527], ["O", 0.34, 0.1054, 0.8632], ["O", 0.0006, 0.0147, 0.651], ["Al", 0.926, 0.0968, 0.8877], ["Al", 0.2313, 0.1259, 0.8896], ["Al", 0.0018, 0.1725, 0.6725], ["O", 0.6466, 0.8576, 0.9631], ["O", 0.3929, 0.0431, 0.7685], ["Al", 0.5215, 0.2014, 0.8768], ["O", 0.1404, 0.2112, 0.8129], ["Al", 0.713, 0.9623, 0.7778], ["O", 0.1945, 0.5111, 0.7958], ["O", 0.4283, 0.5762, 0.7566], ["O", 0.8935, 0.0516, 0.7943], ["Al", 0.0636, 0.1545, 0.7762], ["O", 0.7806, 0.0864, 0.9111], ["O", 0.6269, 0.2991, 0.7463], ["O", 0.9862, 0.9764, 0.963], ["O", 0.4078, 0.4713, 0.8223], ["O", 0.1788, 0.9915, 0.9174], ["O", 0.9882, 0.7035, 0.9206], ["Al", 0.3377, 0.0122, 0.9398], ["Sr", 0.8116, 0.7745, 0.682], ["Al", 0.7279, 0.0257, 0.7118], ["O", 0.132, 0.3179, 0.7547], ["Al", 0.8361, 0.3247, 0.673], ["O", 0.115, 0.7111, 0.8553], ["Al", 0.8753, 0.2667, 0.9258], ["O", 0.5974, 0.1063, 0.8615], ["O", 0.178, 0.1585, 0.6936], ["Al", 0.0002, 0.8761, 0.9326], ["Sr", 0.157, 0.841, 0.7496], ["O", 0.3251, 0.8467, 0.923], ["O", 0.7737, 0.3157, 0.8176], ["O", 0.85, 0.1723, 0.6505], ["O", 0.3609, 0.0362, 0.7047], ["Al", 0.4624, 0.8338, 0.945], ["Al", 0.4352, 0.1727, 0.737], ["O", 0.8606, 0.4174, 0.9119], ["Al", 0.6726, 0.5206, 0.8791], ["O", 0.0599, 0.8844, 0.7049], ["Al", 0.322, 0.3969, 0.7408], ["O", 0.856, 0.0979, 0.8502], ["O", 0.2002, 0.6241, 0.7447], ["Sr", 0.1713, 0.5348, 0.6873], ["O", 0.4951, 0.2991, 0.6981], ["O", 0.6723, 0.361, 0.9632], ["O", 0.9784, 0.4699, 0.651], ["O", 0.1685, 0.3448, 0.9623], ["O", 0.7548, 0.0998, 0.7479], ["O", 0.5079, 0.8428, 0.763], ["Al", 0.3467, 0.6738, 0.7716], ["O", 0.8277, 0.6324, 0.6492], ["Al", 0.5187, 0.835, 0.6667], ["Al", 0.1542, 0.6919, 0.9404], ["Sr", 0.3658, 0.8889, 0.8705], ["O", 0.4918, 0.1618, 0.9162], ["O", 0.6545, 0.5948, 0.7207], ["O", 0.412, 0.698, 0.8562]]}, "definitions": "The barrier for holes is the channel's valence edge less the insulator's, and that for electrons is the insulator's conduction edge less the channel's. By our own rule, the glass's valence edge passes over one filled level for every 20 anions, which in oxides usually puts it 0.2 to 0.7 eV under the highest, and with nitrogen can put it further. Its conduction edge passes over up to as many empty levels that are spread over fewer than ten atoms.", "run_times": ["r²SCAN and HSE06 on the channel's crystal (8 atoms): 8 s on 16 vCPUs (Intel Xeon).", "melt, quench and vibrations of the glass with PET-MAD, 6 runs (120 atoms): 1,367 to 4,129 s each on 4 vCPUs (AMD EPYC, Intel Xeon).", "r²SCAN relaxation of the glass in the DFT code, 6 runs (120 atoms): 89 to 369 s each on 16 vCPUs (AMD EPYC, Intel Xeon).", "levels of the glass in the DFT code, once with HSE06 and twice with dielectric-dependent PBE0, 6 runs (120 atoms): 145 to 418 s each on 16 vCPUs (AMD EPYC, Intel Xeon).", "melt and quench of the insulator on the channel with PET-MAD, 10 runs (295 atoms): 762 to 1,930 s each on 16 vCPUs (AMD EPYC, Intel Xeon).", "r²SCAN relaxation of the stack in the DFT code, 10 runs (391 atoms): 172 to 510 s each on 16 vCPUs (AMD EPYC, Intel Xeon)."]}